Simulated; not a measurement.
{"formula": "Ba2YbAg5S6", "space_group": "C2/m", "property": "plasma frequency and Fermi velocity", "method": {"name": "r²SCAN", "program": "The DFT code and BoltzTraP2 26.3.1", "known_error": "In our tests on 28 metals, its plasma frequencies missed the measured ones by 13% in the median and were mostly too high, most of all in the magnets Fe and FeSn, at 1.7 and 2.6 times the measured."}, "notes": ["BoltzTraP2 interpolated the bands from 481 irreducible k-points. The sums over the Fermi surface are at 300 K, without spin–orbit coupling. The plasma frequency is Drude's, unscreened. All electrons are taken to have one mean free path λ, which isn't calculated. Correlations that make electrons heavier are left out.", "These are the figures of the magnetic order that is given, and can change much with that order.", "The remaining notes are on the crystal's structure and ground state.", "r²SCAN binds trivalent Yb too weakly, by about 0.6 eV for each Yb atom beyond its usual error, and divalent YbCl₂ by 0.4, in our tests against measurement. It also puts Yb's filled 4f levels too high, which narrows the gap of a compound of divalent Yb or closes it.", "r²SCAN can give a metal moments that are too large, or that the real one lacks, and can choose the wrong order."], "caution": "The crystal's structure or ground state is in some doubt; see the notes after the results.", "structure": {"cell": {"a": 13.972, "b": 4.166, "c": 11.172, "beta": 94.76}, "sites": [["Ag", "2a", 0, 0, 0], ["Ag", "4i", 0.0187, 0, 0.2529], ["Ag", "4i", 0.355, 0, 0.0422], ["Ba", "4i", 0.2538, 0, 0.6999], ["Yb", "2d", 0, 0.5, 0.5], ["S", "4i", 0.1247, 0, 0.4524], ["S", "4i", 0.1585, 0, 0.1003], ["S", "4i", 0.4133, 0, 0.2657]], "relaxed_in": "r²SCAN", "starting_structure": "a guess, made by putting other elements into another crystal's structure, and relaxing or resizing it with learned potentials"}, "values": {"plasma_frequency_eV": 0.72, "rms_fermi_velocity_1e5_m_per_s": 0.99, "resistivity_times_mean_free_path_1e-16_ohm_m2": 119, "lowest_plasma_frequency_eV": 0.55, "highest_plasma_frequency_eV": 0.96, "resistivity_times_mean_free_path_along_best_axis_1e-16_ohm_m2": 65.1, "resistivity_times_mean_free_path_along_worst_axis_1e-16_ohm_m2": 218, "spin_polarisation_of_current_percent": -19}, "ground_state": {"method": "r²SCAN", "program": "dft", "energy_above_hull_meV_per_atom": 0, "magnetic_order": "ferromagnetic", "kind_of_order_is_decided_in_this_method": false}, "notes_on_the_results": {"notes": ["The plasma frequency is 0.96 eV along b, 0.58 at 5° from a and 0.55 at 5° from the normal to the ab plane, with a root mean square of 0.72.", "The resistivity times λ is 65.1 × 10⁻¹⁶ Ω m² along b, 189 at 2° from a and 218 at 2° from the normal to the ab plane, with a harmonic mean of 119.", "The mean plasma frequency is 0.46 eV for the majority spin and 0.56 eV for the minority spin, which add in squares. In these sums the two spins have 0.08 and 0.39 states per eV and atom, with root-mean-square velocities of 1.50 and 0.84 × 10⁵ m/s. With one relaxation time, the current's spin polarisation is 19%, in favour of the minority spin.", "The remaining notes are on the crystal's structure and ground state.", "The magnetic order is undecided, since the lowest states are too close to rank with confidence.", "The ground state's Fermi level lies about 0.2 eV below a gap of about 1.8 eV, with 1 hole between them for every 14 atoms.", "With an open 4f shell on Yb, the crystal may really have a gap: in our tests r²SCAN left none in NaYbS₂, to which HSE06 gave 2.2 eV."]}, "run_times": {"this_property": ["r²SCAN single point with band energies, 6 runs (14 atoms, 320 k-points, spin-polarised): from 50 s (bands at 64 k-points) to 2.2 min (bands at 320 k-points) on 16 vCPUs, summing to 8.2 min.", "BoltzTraP2, band interpolation and Boltzmann transport, 3 runs (14 atoms, 11 bands): from 3 s (64 irreducible k-points) to 4 s (208 irreducible k-points) on 4 vCPUs (AMD EPYC), summing to 10 s.", "Together these used 2.2 vCPU-hours."]}}